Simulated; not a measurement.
{"formula": "GaSb", "space_group": "P4_2/mnm", "property": "effective masses", "method": {"name": "r²SCAN+rVV10 without spin–orbit coupling or phonons, as the bare bands' conductivity masses, averaged over each edge's carriers at 300 K", "program": "The DFT code and BoltzTraP2 26.3.1", "known_error": "In our tests against HSE06 with spin–orbit coupling, r²SCAN's mean masses were 8% off for the electrons of 12 semiconductors and 13% off for the holes of nine, which were mostly too light."}, "notes": ["A carrier's mass is the harmonic mean over directions.", "The distance to the next band is the least at one k-point, among the states within 0.1 eV of the edge.", "Spin–orbit coupling on its heavy atoms can change the masses markedly.", "Spin–orbit coupling splits a degenerate valence top, and can make the holes' density-of-states mass lighter.", "The remaining notes are on the crystal's structure and ground state.", "With spin–orbit coupling a gap in r²SCAN+rVV10 is usually too narrow, so it needn't be nearer the real one than the gap without."], "caution": "The crystal's structure or ground state is in some doubt; see the notes after the results.", "values": {"electron_mass_mₑ": 0.19, "electron_masses_by_direction_mₑ": {"in the ab plane": 0.16, "along c": 0.34}, "electron_density_of_states_mass_mₑ": 0.32, "effective_density_of_conduction_states_at_300_K_per_cm3": 4.5e+18, "conduction_bottom_at": "A", "distance_to_the_next_conduction_band_eV": 0.0, "hole_mass_mₑ": 0.38, "hole_masses_by_direction_mₑ": {"in the ab plane": 0.31, "along c": 0.63}, "hole_density_of_states_mass_mₑ": 0.81, "effective_density_of_valence_states_at_300_K_per_cm3": 1.8e+19, "valence_top_at": "Γ", "distance_to_the_next_valence_band_eV": 0.0}, "measured": ["Measured on GaSb (F-43m): electron mass 0.041 m_e (300 K).", "Measured on GaSb (zincblende, F-43m): electron mass 0.042 m_e (300 K).", "Measured on GaSb (phase not stated): electron mass 0.042 m_e (weighted average over directions).", "Measured on GaSb (F-43m): electron mass 0.042 m_e.", "Measured on GaSb (cubic, F-43m): electron mass 0.041 m_e.", "Measured on GaSb (phase not stated): electron mass 0.042 m_e (averaged effective mass).", "Measured on GaSb (F-43m): electron mass 0.04 m_e (298 K).", "Measured on GaSb (F-43m): hole mass 0.06 m_e (smallest effective mass).", "Measured on GaSb (cubic, F-43m): hole mass 0.4 m_e.", "Measured on GaSb (F-43m): hole mass 0.39 m_e (weighted average).", "Measured on GaSb (F-43m): hole mass 0.4 m_e (298 K).", "Measured on GaSb (sphalerite, F-43m): hole mass 0.39 m_e."], "structure": {"cell": {"a": 7.459, "c": 4.32}, "sites": [["Ga", "4f", 0.1751, 0.1751, 0], ["Sb", "4g", 0.1829, 0.8171, 0]], "relaxed_in": "r²SCAN+rVV10", "starting_structure": "a calculated one from the Alexandria database"}, "ground_state": {"method": "r²SCAN+rVV10", "program": "dft", "energy_above_hull_meV_per_atom": 92, "magnetic_order": "none"}, "notes_on_the_results": {"notes": ["Two bands meet at the conduction bottom.", "Two bands meet at the valence top.", "The remaining notes are on the crystal's structure and ground state.", "The crystal lies 92 meV per atom above another structure of this formula, one from the Materials Project in space group F-43m.", "In r²SCAN+rVV10, a gap as narrow as this crystal's is often half the real one, or less."]}, "run_times": {"this_property": ["r²SCAN+rVV10 single point with band energies, 2 runs (8 atoms, 90 k-points): 8 s (bands at 1 k-point) and 13 s (bands at 36 k-points) on 4 vCPUs (AMD EPYC).", "r²SCAN+rVV10 single point with band energies, 5 runs (8 atoms, 90 k-points): from 7 s (bands at 162 k-points) to 15 s (bands at 320 k-points) on 16 vCPUs (AMD EPYC), summing to 48 s.", "BoltzTraP2, band interpolation and Boltzmann transport (8 atoms, 6 bands, 514 irreducible k-points): 12 s on 4 vCPUs (AMD EPYC).", "Together these used 15 vCPU-minutes."]}}